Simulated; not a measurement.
{"material": "amorphous Hf₅₅Si₃₇Zr₈ oxide", "family": "amorphous high-κ oxides", "design": {"base": "Hf", "second": "Zr", "second_percent": 8, "third": "Si", "third_percent": 37, "fourth": null, "fourth_percent": 0, "nitrogen": 0}, "nominal_atomic_percent": {"Hf": 18.33, "O": 66.67, "Si": 12.33, "Zr": 2.67}, "method": "The learned potential PET-MAD-S 1.6 cooled 6 melts of about 100 atoms (starting temperature 4200 to 4500 K) at 92 to 99 K/ps, with its pressure corrected to DFT's, to 45% of their starting temperature, and then to 300 K in a few ps. r²SCAN+rVV10 then relaxed each glass's atoms and volume at 0 K. Springs kept the hot anions from pairing. So fast a quench leaves more disorder than a real glass has, and the composition may really crystallise or unmix. VASP then calculated the cells in r²SCAN+rVV10 at one k-point, without spin. A cell counts as relaxed if no force is over 0.15 eV/Å. A learned potential proposes how the ions follow a strain or a field, and directions in which it slides are pinned. That can leave one cell's modulus a fifth too high. The moduli are Voigt's averages, an upper bound. Neighbours are counted within 1.32 times the cation's usual distance to its three nearest anions, and their means are over the cations. The mean bond length averages each kind of bond's median. The formation energy is from the elements' crystals and molecules, whose runs had their own cutoff and k-meshes, with no correction. The electrons' responses are plain r²SCAN's. The spectrum is of independent electrons on a finer mesh, with the empty bands raised by HSE06's shift. Tauc's line is fitted where α is 30,000 to 200,000 per cm, and no gap is given where it ends well below the cells' lowest transitions. The index is at 633 nm, from ε∞ in a finite field, with that spectrum's dispersion.", "check_against_measurements": {"summary": "Against measurements on dense films and bulk glasses of oxides and oxynitrides, this method's mean error, and its root-mean-square error in a change, were: density 1% low and 5% (45 cases); Young's modulus 18% low and 21% (29 cases); index 1% high and 3% (34 cases); dielectric constant κ 3% low and 37% (76 cases); Tauc gap 13% low and 23% (31 cases, and 1 with no value). Over amorphous materials of all sorts, they were 1% high and 2% for 50 bond lengths, and 1% high and 13% for 53 coordination numbers. No formation energy or thermal conductivity was compared.", "properties": {"density": {"bar": "met", "least_change_taken_as_resolved": "12%"}, "Young's modulus": {"bar": "missed, with an error in a change of 21% (23% among films), against a bar of 11% and 64% for predicting no change", "least_change_taken_as_resolved": "26%"}, "refractive index": {"bar": "missed, with an error in a change of 4.1% among films, against a bar of 3.5% and 19% for predicting no change", "least_change_taken_as_resolved": "7%"}, "dielectric constant κ": {"bar": "missed, with an error in a change of 37% (45% among films), against a bar of 15% and 90% for predicting no change", "least_change_taken_as_resolved": "57%"}, "Tauc gap": {"bar": "missed, with an error in a change of 23%, against a bar of 9% and 39% for predicting no change", "least_change_taken_as_resolved": "26%"}, "mean bond length": {"bar": "missed, with an error in a change of 2.7% among films, against a bar of 2% and 22% for predicting no change", "least_change_taken_as_resolved": "4%"}, "mean coordination number": {"bar": "missed, with an error in a change of 13% (15% among films), against a bar of 10% and 69% for predicting no change", "least_change_taken_as_resolved": "17%"}}}, "density_g_per_cm3": {"mean": 6.205, "standard_error": 0.105, "cells": 6}, "youngs_modulus_gpa": {"mean": 99.276, "standard_error": 8.195, "cells": 6}, "refractive_index": {"mean": 1.841, "standard_error": 0.011, "cells": 4}, "static_dielectric_constant": {"mean": 10.668, "standard_error": 0.42, "cells": 4}, "tauc_gap_ev": {"mean": 5.808, "standard_error": 0.042, "cells": 4}, "mean_coordination": {"mean": 5.285, "standard_error": 0.045, "cells": 6}, "mean_bond_length_angstrom": {"mean": 1.964, "standard_error": 0.007, "cells": 6}, "formation_energy_ev_per_atom": {"mean": -3.401, "standard_error": 0.006, "cells": 6}, "reuss_lower_bound_on_youngs_modulus_gpa": 84.922, "neighbours": {"Hf": {"O": {"number": 6.018, "median_distance_angstrom": 2.092}}, "O": {"Hf": {"number": 1.655, "median_distance_angstrom": 2.092}, "Si": {"number": 0.742, "median_distance_angstrom": 1.627}, "Zr": {"number": 0.245, "median_distance_angstrom": 2.124}}, "Si": {"O": {"number": 4.014, "median_distance_angstrom": 1.627}}, "Zr": {"O": {"number": 6.125, "median_distance_angstrom": 2.124}}}, "spectrum": {"note": "Near and below the gap it includes the defect states that so fast a quench leaves.", "photon_energy_ev": [4.8, 5.3, 5.8, 6.3, 6.8, 7.3, 7.8, 8.3, 8.8], "epsilon_2": [0.0, 0.002, 0.023, 0.279, 1.011, 2.02, 2.951, 3.422, 3.704]}, "notes_on_the_results": {"remarks": ["HSE06's highest filled and lowest empty levels at Γ, which may be a defect's, lie 5.68, 5.36, 5.84, 5.68 eV apart in the cells. It puts the six levels on each side of the gap 1.15 eV further apart, on average, than r²SCAN does.", "Tauc's line is fitted to the cells' mean r²SCAN spectrum of independent electrons, raised by that much, where α is 30,000 to 200,000 cm⁻¹. α first reaches 10,000 cm⁻¹ at 6.00 eV and 100,000 cm⁻¹ at 6.65 eV.", "The cells' own indices are 1.836, 1.872, 1.839, 1.818, and those cells' mean density is 6.105 g/cm³."]}, "run_times": ["melt and quench on the learned potential PET-MAD-S 1.6 (with VASP's single points, to correct its pressure), 6 runs (99 to 102 atoms): 5,287 to 9,009 s each on 4 vCPUs (AMD EPYC).", "r²SCAN+rVV10 relaxation in VASP, 6 runs (99 to 102 atoms): 302 to 764 s each on 16 vCPUs (AMD EPYC, Intel Xeon).", "r²SCAN response to a field in VASP, 4 runs (99 to 102 atoms): 1,012 to 2,454 s each on 16 vCPUs (AMD EPYC, Intel Xeon).", "r²SCAN+rVV10 force constants in VASP, 4 runs (99 to 102 atoms): 534 to 1,002 s each on 16 vCPUs (AMD EPYC, Intel Xeon).", "r²SCAN+rVV10 elastic constants in VASP, 6 runs (99 to 102 atoms): 748 to 1,523 s each on 16 vCPUs (AMD EPYC, Intel Xeon).", "HSE06 levels in VASP, 4 runs (99 to 102 atoms): 200 to 247 s each on 16 vCPUs (AMD EPYC, Intel Xeon).", "r²SCAN optical spectrum in VASP, 4 runs (99 to 102 atoms): 542 to 1,145 s each on 16 vCPUs (AMD EPYC, Intel Xeon)."]}